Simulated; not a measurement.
{"formula": "CsEr6CI12", "space_group": "R-3", "property": "band gap and magnetic moments under pressure", "method": {"name": "r²SCAN+rVV10, from cells of slightly less and more volume with the shape and atoms relaxed, at 0 K", "program": "our DFT code", "known_error": "In our tests of r²SCAN on nine mostly stiff crystals without moments, the gap's dE/d ln V was on average 1.0 eV from the measured one and its dE/dP 7 meV per GPa, though a soft crystal's error per GPa can be many times that, and those tests say nothing of a magnet's slopes; none of those tests used our PAW files with 4f in the core."}, "notes": ["With 4f held in the core, the band edges are those of the other electrons, and the real crystal may have a 4f level between them.", "The slopes leave out spin–orbit coupling, which can change them.", "The remaining notes are on the crystal's structure and ground state.", "Er is calculated as trivalent, with its 4f electrons held in the core, so their moment and levels are left out. Its PAW file is pslibrary's, regenerated with an added f projector that was set by agreement with VASP.", "The ground state's values with spin–orbit coupling are our DFT code's without it, plus the changes that VASP finds in r²SCAN, since our DFT code can't add it with our PAW files that hold 4f electrons in the core.", "r²SCAN+rVV10 can choose the wrong magnetic order, or give one to a crystal that really has none."], "caution": "Some of these results are doubtful; see the notes after them.", "values": {"gap_slope_with_pressure_meV_per_GPa": -42.6, "gap_slope_with_log_volume_eV": 0.98, "least_direct_gap_slope_with_log_volume_eV": 0.92, "log_moment_slope_with_log_volume": 0.43, "hydrostatic_bulk_modulus_GPa": 22.9}, "structure": {"cell": {"a": 10.992, "c": 20.319}, "sites": [["Cs", "3a", 0, 0, 0], ["Er", "18f", 0.041, 0.2014, 0.43], ["C", "3b", 0, 0, 0.5], ["I", "18f", 0.0471, 0.241, 0.6707], ["I", "18f", 0.049, 0.2362, 0.1647]], "relaxed_in": "r²SCAN+rVV10", "starting_structure": "a measured one from the Crystallography Open Database"}, "ground_state": {"method": "r²SCAN+rVV10", "program": "our DFT code", "energy_above_hull_meV_per_atom": 3, "band_gap_eV": 0.64, "band_gap_with_spin_orbit_eV": 0.63, "magnetic_order_without_4f_moments": "antiferromagnetic"}, "notes_on_the_results": {"notes": ["With 2% less and more volume (steps of 0.02 in ln V), and the shape and atoms relaxed, in the same magnetic order, the pressure changes by +0.49 and −0.42 GPa, which is a bulk modulus of 22.9 GPa. Each 1% of volume changes a by 0.37% and c by 0.27%.", "The r²SCAN+rVV10 gap changes by −20 meV when squeezed and by +19 meV when stretched, so dE/d ln V is 0.98 eV and dE/dP is −42.6 meV per GPa.", "The least direct gap changes by −19 meV when squeezed and by +18 meV when stretched, so its dE/d ln V is 0.92 eV and its dE/dP is −40.3 meV per GPa.", "The integral of the spin density's size, which is 0.17 μB per atom, changes by −0.91% when squeezed and by +0.83% when stretched, so d ln m/d ln V is 0.43.", "A slope of under 1 eV in the volume is within the method's error, so even its sign is unsure.", "The remaining notes are on the crystal's structure and ground state.", "Where a spin is spread over several atoms, as here, the gap in r²SCAN+rVV10 was typically about half of HSE06's in our tests."]}, "run_times": {"this_property": ["Our DFT code, r²SCAN+rVV10 relaxation in a fixed cell, 5 runs (40 atoms, 32 k-points, spin-polarised): from 48 s (1 step) to 2.0 min (4 steps) on 16 vCPUs, summing to 7.1 min.", "Our DFT code, r²SCAN+rVV10 single point with band energies, 3 runs (40 atoms, 32 k-points, bands at 8 k-points, spin-polarised): 32 to 49 s each on 16 vCPUs (AMD EPYC), summing to 1.9 min.", "Together these used 2.4 vCPU-hours."]}}